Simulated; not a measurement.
{"material": "Fe(110) on VN(001) (rock salt structure)", "family": "metal films on conducting carbides and nitrides", "design": {"metal": "Fe(110)", "substrate": "VN(001)"}, "interface": "Fe(110) on VN(001) (rock salt structure)", "metal_structure": "bcc", "model": "A clean film on a clean face, at 0 K. It is strained to a common cell with at least six of its atoms to a layer, and never to a smaller one or a multiple of that, even where the two lattices match, so it usually meets the face at many different sites. The work of adhesion is the work to part them, or twice the metal's surface energy if that is less. The contact angle follows from it by the Young–Dupré equation.", "method": "r²SCAN+rVV10 with PAW at 450 eV, in the DFT code. The learned potential PET-MAD searched for the face's reconstruction and the film's placing, and DFT relaxed the lowest that it found, with the ceramic's lower half held and the film's outer layers rigid. There is no dipole correction. Each material's crystal and surface energy, and an insulator's band edges, were calculated once beforehand, and aren't among this design's timed runs.", "check_against_measurements": {"summary": "The work of adhesion was compared with published wetting, mostly read at second hand (Samsonov 1980, Xiao 1996, Nicholas 1998, Frage 2002, and others). Nearly all is of liquid drops, whose works were divided by 0.78, the median ratio of the liquids' measured tensions to the calculated surface energies. Only six pairs on these crystals were scored, too few for a verdict. Changes between Ag, Cu, Co and Ni on TiN were 0.89 J/m² off, against 1.68 for predicting none. The one change of substrate was 2.7 J/m² off, against a single doubtful angle for Co on ZrN, so the least change is supported only for a change of metal. On TiN and TiC, Ag, Cu, Co and Sn came out 0.5 to 1.2 J/m² too high. Pairs that reacted in the laboratory or were disputed were left out, though some are allowed here, such as Co on TiC. The angle was not scored, and the height is unchecked. Those six are all on the rock salt structure. Two that were found later, Cu on Mo₂C and Ag on Ti₂SnC, were missed by 0.1 and 0.2 J/m². The second was calculated to wet fully, so its value is just twice silver's surface energy. The other structures are unchecked, as are films of Sb, Bi and compounds.", "properties": {"work of adhesion": {"bar": "missed, with an error in a change of 1.30 J/m² where at most 0.45 was allowed, on 4 independent changes where 8 were needed", "least_change_taken_as_resolved": "1.5 J/m²"}}}, "warnings": ["PET-MAD has no spin and distorts iron films, so this placing is little better than random. A defect left in the film can lower the work by about 0.25 J/m².", "The pair was screened for reactions by a potential with no spin, which can miss this metal's."], "caution": "Some of these results are doubtful; see the notes after them.", "work_of_adhesion_J_per_m2": 2.72, "work_to_part_J_per_m2": 2.72, "work_to_part_before_sides_relax_J_per_m2": 3.86, "work_to_part_by_PET_MAD_J_per_m2": 3.34, "given_back_as_sides_relax_J_per_m2": {"film": 0.72, "ceramic": 0.43}, "contact_angle_degrees": 92, "metal_surface_energy_J_per_m2": 2.84, "ceramic_surface_energy_mean_of_both_faces_J_per_m2": 1.33, "first_layer_above_highest_ceramic_atom_angstrom": 1.72, "first_layer_to_nearest_ceramic_atom": {"Fe–V": {"least_angstrom": 2.15, "mean_angstrom": 2.53, "film_atoms": 13, "film_atoms_near_the_least": 6, "near_means_within_angstrom": 0.35}, "Fe–N": {"least_angstrom": 1.94, "mean_angstrom": 2.3, "film_atoms": 13, "film_atoms_near_the_least": 8, "near_means_within_angstrom": 0.35}}, "in_the_top_angstrom_of_a_cell_of_the_bare_face": "1 N and 1 V", "area_angstrom2": 75.4, "film_principal_strains": [0.0331, -0.026], "angle_as_laid_between_film_shortest_in_plane_bond_and_face_shortest_repeat_degrees": 15.3, "k_mesh": [3, 3, 1], "structure_relaxed_by_PET_MAD": {"cell_angstrom": [[-8.682, 0.0, 0.0], [-2.894, -8.682, 0.0], [0.0, 0.0, 24.94]], "elements": ["V", "V", "V", "V", "V", "V", "V", "V", "V", "N", "N", "N", "N", "N", "N", "N", "N", "N", "V", "V", "V", "V", "V", "V", "V", "V", "V", "N", "N", "N", "N", "N", "N", "N", "N", "N", "V", "V", "V", "V", "V", "V", "V", "V", "V", "N", "N", "N", "N", "N", "N", "N", "N", "N", "V", "V", "V", "V", "V", "V", "V", "V", "V", "N", "N", "N", "N", "N", "N", "N", "N", "N", "Fe", "Fe", "Fe", "Fe", "Fe", "Fe", "Fe", "Fe", "Fe", "Fe", "Fe", "Fe", "Fe", "Fe", "Fe", "Fe", "Fe", "Fe", "Fe", "Fe", "Fe", "Fe", "Fe", "Fe", "Fe", "Fe", "Fe", "Fe", "Fe", "Fe", "Fe", "Fe", "Fe", "Fe", "Fe", "Fe", "Fe", "Fe", "Fe", "Fe", "Fe", "Fe", "Fe", "Fe", "Fe", "Fe", "Fe", "Fe", "Fe", "Fe", "Fe", "Fe"], "positions_angstrom": [[-7.221, -4.343, 5.735], [-7.221, -1.449, 5.735], [-4.327, -4.343, 5.735], [-4.327, -1.449, 5.735], [-7.221, -7.237, 5.735], [-10.115, -4.343, 5.735], [-1.433, -1.449, 5.735], [-4.327, -7.237, 5.735], [-10.115, -7.237, 5.735], [-8.671, -2.895, 5.5], [-8.671, -0.001, 5.5], [-5.777, -2.895, 5.5], [-5.777, -0.001, 5.5], [-8.671, -5.789, 5.5], [-2.883, -2.895, 5.5], [-2.883, -0.001, 5.5], [-5.777, -5.789, 5.5], [-2.883, -5.789, 5.5], [-8.682, -5.788, 7.63], [-8.682, -2.894, 7.63], [-5.788, -5.788, 7.63], [-5.788, -2.894, 7.63], [-5.788, 0.0, 7.63], [-2.894, -5.788, 7.63], [-2.894, -2.894, 7.63], [-2.894, 0.0, 7.63], [0.0, 0.0, 7.63], [-7.235, -4.341, 7.63], [-7.235, -1.447, 7.63], [-4.341, -4.341, 7.63], [-4.341, -1.447, 7.63], [-7.235, -7.235, 7.63], [-1.447, -4.341, 7.63], [-1.447, -1.447, 7.63], [-4.341, -7.235, 7.63], [-10.129, -7.235, 7.63], [-7.2, -4.177, 9.616], [-7.259, -1.434, 9.664], [-4.312, -4.261, 9.658], [-4.352, -1.597, 9.62], [-7.016, -7.239, 9.584], [-1.467, -4.486, 9.628], [-1.247, -1.403, 9.621], [-4.371, -7.276, 9.668], [-10.122, -7.095, 9.633], [-8.68, -2.907, 9.749], [0.062, 0.048, 9.789], [-5.794, -2.871, 9.747], [-5.755, 0.018, 9.695], [-8.596, -5.783, 9.706], [-2.812, -2.885, 9.708], [-2.861, -0.082, 9.728], [-5.748, -5.737, 9.718], [-2.942, -5.792, 9.749], [-8.664, -5.746, 11.734], [-8.681, -2.906, 11.986], [-5.832, -5.753, 11.831], [-5.809, -2.884, 12.118], [-8.596, -8.612, 11.737], [-2.987, -5.796, 12.039], [-2.844, -2.876, 11.73], [-5.78, -8.767, 11.804], [-11.49, -8.651, 12.043], [-7.227, -4.315, 11.739], [-7.189, -1.408, 11.807], [-4.329, -4.294, 11.749], [-4.358, -1.468, 11.683], [-7.165, -7.232, 11.622], [-10.125, -4.362, 11.681], [-1.398, -1.461, 11.757], [-4.333, -7.286, 11.742], [-10.111, -7.19, 11.7], [-8.374, -2.482, 14.15], [-5.993, -2.947, 14.288], [-3.845, -3.849, 13.614], [-10.047, -4.294, 13.585], [-7.484, -4.839, 13.626], [-5.195, -5.731, 13.931], [-2.816, -6.21, 14.21], [-9.498, -7.104, 13.505], [-6.977, -7.398, 13.513], [-4.467, -7.879, 13.612], [-9.765, -9.423, 13.648], [-4.372, -1.187, 13.586], [-1.912, -1.626, 13.643], [-0.524, -0.576, 15.323], [-6.879, -1.471, 15.784], [-3.75, -2.388, 15.512], [-1.364, -2.916, 15.633], [-7.627, -3.842, 15.712], [-5.159, -4.402, 15.707], [-2.833, -4.62, 15.65], [-9.147, -5.666, 15.46], [-6.736, -6.25, 15.585], [-4.318, -6.951, 15.736], [-10.455, -7.731, 15.574], [-8.215, -8.229, 15.344], [-5.833, -8.78, 15.33], [-8.877, -2.475, 17.422], [-6.428, -3.143, 17.422], [-3.979, -3.811, 17.422], [-10.213, -4.479, 17.422], [-7.764, -5.147, 17.422], [-5.315, -5.814, 17.422], [-2.866, -6.482, 17.422], [-9.1, -7.15, 17.422], [-6.651, -7.818, 17.422], [-4.202, -8.486, 17.422], [-10.435, -9.154, 17.422], [-5.092, -1.14, 17.422], [-2.644, -1.807, 17.422], [-0.751, -1.14, 19.44], [-6.985, -1.807, 19.44], [-4.536, -2.475, 19.44], [-2.087, -3.143, 19.44], [-8.32, -3.811, 19.44], [-5.872, -4.479, 19.44], [-3.423, -5.147, 19.44], [-9.656, -5.814, 19.44], [-7.207, -6.482, 19.44], [-4.758, -7.15, 19.44], [-10.992, -7.818, 19.44], [-8.543, -8.486, 19.44], [-6.094, -9.154, 19.44]]}, "structure_relaxed_by_DFT": {"cell_angstrom": [[-8.682, 0.0, 0.0], [-2.894, -8.682, 0.0], [0.0, 0.0, 24.94]], "elements": ["V", "V", "V", "V", "V", "V", "V", "V", "V", "N", "N", "N", "N", "N", "N", "N", "N", "N", "V", "V", "V", "V", "V", "V", "V", "V", "V", "N", "N", "N", "N", "N", "N", "N", "N", "N", "V", "V", "V", "V", "V", "V", "V", "V", "V", "N", "N", "N", "N", "N", "N", "N", "N", "N", "V", "V", "V", "V", "V", "V", "V", "V", "V", "N", "N", "N", "N", "N", "N", "N", "N", "N", "Fe", "Fe", "Fe", "Fe", "Fe", "Fe", "Fe", "Fe", "Fe", "Fe", "Fe", "Fe", "Fe", "Fe", "Fe", "Fe", "Fe", "Fe", "Fe", "Fe", "Fe", "Fe", "Fe", "Fe", "Fe", "Fe", "Fe", "Fe", "Fe", "Fe", "Fe", "Fe", "Fe", "Fe", "Fe", "Fe", "Fe", "Fe", "Fe", "Fe", "Fe", "Fe", "Fe", "Fe", "Fe", "Fe", "Fe", "Fe", "Fe", "Fe", "Fe", "Fe"], "positions_angstrom": [[-7.221, -4.343, 5.735], [-7.221, -1.449, 5.735], [-4.327, -4.343, 5.735], [-4.327, -1.449, 5.735], [-7.221, -7.237, 5.735], [-10.115, -4.343, 5.735], [-1.433, -1.449, 5.735], [-4.327, -7.237, 5.735], [-10.115, -7.237, 5.735], [-8.671, -2.895, 5.5], [-8.671, -0.001, 5.5], [-5.777, -2.895, 5.5], [-5.777, -0.001, 5.5], [-8.671, -5.789, 5.5], [-2.883, -2.895, 5.5], [-2.883, -0.001, 5.5], [-5.777, -5.789, 5.5], [-2.883, -5.789, 5.5], [-8.682, -5.788, 7.63], [-8.682, -2.894, 7.63], [-5.788, -5.788, 7.63], [-5.788, -2.894, 7.63], [-5.788, 0.0, 7.63], [-2.894, -5.788, 7.63], [-2.894, -2.894, 7.63], [-2.894, 0.0, 7.63], [0.0, 0.0, 7.63], [-7.235, -4.341, 7.63], [-7.235, -1.447, 7.63], [-4.341, -4.341, 7.63], [-4.341, -1.447, 7.63], [-7.235, -7.235, 7.63], [-1.447, -4.341, 7.63], [-1.447, -1.447, 7.63], [-4.341, -7.235, 7.63], [-10.129, -7.235, 7.63], [-7.188, -4.303, 9.743], [-7.218, -1.467, 9.833], [-4.357, -4.327, 9.778], [-4.385, -1.49, 9.732], [-7.227, -7.241, 9.707], [-1.472, -4.356, 9.747], [-1.426, -1.447, 9.753], [-4.318, -7.249, 9.788], [-10.147, -7.205, 9.793], [-8.677, -2.902, 9.756], [0.017, -0.006, 9.821], [-5.788, -2.896, 9.753], [-5.802, 0.001, 9.748], [-8.674, -5.774, 9.727], [-2.898, -2.892, 9.748], [-2.895, -0.019, 9.733], [-5.777, -5.793, 9.748], [-2.91, -5.784, 9.811], [-8.639, -5.755, 11.728], [-8.674, -2.916, 11.803], [-5.786, -5.824, 11.783], [-5.816, -2.93, 12.257], [-8.631, -8.669, 11.768], [-2.939, -5.712, 12.025], [-2.959, -2.877, 11.781], [-5.817, -8.721, 11.743], [-11.547, -8.687, 11.903], [-7.212, -4.337, 11.84], [-7.228, -1.427, 12.044], [-4.376, -4.33, 11.897], [-4.385, -1.471, 11.818], [-7.217, -7.24, 11.771], [-10.128, -4.335, 11.835], [-1.468, -1.477, 11.833], [-4.349, -7.279, 11.885], [-10.103, -7.199, 11.903], [-8.238, -2.262, 14.135], [-5.885, -2.88, 14.409], [-3.541, -3.566, 14.135], [-9.91, -4.247, 13.802], [-7.46, -4.742, 13.826], [-5.142, -5.368, 14.155], [-2.861, -6.159, 14.367], [-9.488, -6.856, 13.752], [-7.125, -7.284, 13.712], [-4.687, -7.745, 13.787], [-9.491, -9.214, 14.038], [-4.178, -1.092, 13.78], [-1.788, -1.574, 13.76], [-0.404, -0.776, 15.939], [-6.628, -1.512, 16.202], [-4.082, -2.164, 16.104], [-1.63, -2.828, 15.987], [-7.932, -3.572, 16.084], [-5.467, -4.218, 16.209], [-3.015, -4.798, 16.167], [-9.257, -5.562, 15.957], [-6.822, -6.205, 15.987], [-4.383, -6.859, 16.141], [-10.562, -7.569, 16.064], [-8.148, -8.214, 15.943], [-5.733, -8.823, 15.89], [-8.48, -2.186, 18.085], [-6.031, -2.853, 18.085], [-3.582, -3.521, 18.085], [-9.816, -4.189, 18.085], [-7.367, -4.857, 18.085], [-4.918, -5.525, 18.085], [-2.469, -6.193, 18.085], [-8.702, -6.86, 18.085], [-6.254, -7.528, 18.085], [-3.805, -8.196, 18.085], [-10.038, -8.864, 18.085], [-4.695, -0.85, 18.085], [-2.247, -1.518, 18.085], [-0.354, -0.85, 20.104], [-6.588, -1.518, 20.104], [-4.139, -2.186, 20.104], [-1.69, -2.853, 20.104], [-7.923, -3.521, 20.104], [-5.474, -4.189, 20.104], [-3.026, -4.857, 20.104], [-9.259, -5.525, 20.104], [-6.81, -6.192, 20.104], [-4.361, -6.86, 20.104], [-10.595, -7.528, 20.104], [-8.146, -8.196, 20.104], [-5.697, -8.864, 20.104]]}, "notes_on_the_results": {"warnings": ["The first layer's atoms have moved sideways against one another by 0.5 Å in rms, so that layer has turned or rearranged under the rest of the film, and the results are for that structure. In PET-MAD this placing takes 3.34 J/m² to part, against a median of 3.34 for all 16.", "Some of the ceramic's atoms have moments in the joined cell, so its bare slab was relaxed with spin too, from those moments. That lowered it by 0.44 J/m², with moments that ended at up to 1.11 μB. The work to part allows for this, though only roughly, since the two cells' moments needn't be arranged alike. The ceramic's surface energy doesn't.", "The ceramic's top, from which the height is taken, is at its highest V, and 0.33 Å above the bare face's. Of the atoms in its outer 1 Å, 3 of 9 V have risen by 0.18 to 0.53 Å, 1 of 9 N has risen by 0.12 Å and 1 of 9 N has sunk by 0.15 Å. The rest have kept their heights within 0.1 Å.", "The ceramic itself would cleave for less than the work of adhesion, at 2.65 J/m²."]}, "run_times": ["search of a film's placings with PET-MAD (124 atoms): 105 s on 16 vCPUs (Intel Xeon).", "r²SCAN+rVV10 relaxation of a slab (124 atoms): 1,691 s on 60 vCPUs (Intel Xeon).", "r²SCAN+rVV10 relaxation of a slab, 7 runs (52 to 72 atoms): 102 to 1,780 s each on 16 vCPUs (AMD EPYC, Intel Xeon)."]}